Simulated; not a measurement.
{"formula": "C9H10BF4NO2", "space_group": "P-1", "property": "effective masses", "method": {"name": "r²SCAN+rVV10 without spin–orbit coupling or phonons, as the bare bands' conductivity masses, averaged over each edge's carriers at 300 K", "program": "The DFT code and BoltzTraP2 26.3.1"}, "notes": ["A carrier's mass is the harmonic mean over directions.", "The distance to the next band is the least at one k-point, among the states within 0.1 eV of the edge.", "Values are capped at 50 mₑ. A heavier mass is only rough, and the interpolation's noise can make it far too light.", "Coordinates of k are in the reciprocal axes of the conventional cell.", "The remaining notes are on the crystal's structure and ground state.", "In a crystal of molecules, the gap in r²SCAN+rVV10 was typically 35 to 45% narrower than by G₀W₀ in our tests."], "values": {"electron_mass_mₑ": 7.6, "electron_masses_by_direction_mₑ": {"at 12° from [1−10]": 5.5, "at 17° from [11−1]": 6.6, "at 13° from [111]": 16}, "electron_density_of_states_mass_mₑ": 7.3, "effective_density_of_conduction_states_at_300_K_per_cm3": 4.9e+20, "conduction_bottom_at": "near k = (0.43, −0.6, 0.33)", "distance_to_the_next_conduction_band_eV": 0.07, "hole_mass_mₑ": 5.4, "hole_masses_by_direction_mₑ": {"along [101]": 2.3, "at 19° from [10−1]": 9.7, "normal to the ac plane": "over 50"}, "hole_density_of_states_mass_mₑ": 6.2, "effective_density_of_valence_states_at_300_K_per_cm3": 3.9e+20, "valence_top_at": "zone-boundary point k = (0, 0, 0.5)", "distance_to_the_next_valence_band_eV": 0.26}, "structure": {"cell": {"a": 7.021, "b": 8.967, "c": 9.672, "alpha": 115.92, "beta": 101.65, "gamma": 103.07}, "sites": [["C", "2i", 0.2381, 0.3893, 0.0082], ["C", "2i", 0.2413, 0.3523, 0.1407], ["C", "2i", 0.251, 0.5277, 0.6303], ["C", "2i", 0.2502, 0.6956, 0.6673], ["C", "2i", 0.2535, 0.4795, 0.7482], ["C", "2i", 0.2554, 0.8171, 0.8198], ["C", "2i", 0.2562, 0.5981, 0.9033], ["C", "2i", 0.2561, 0.5508, 0.0291], ["C", "2i", 0.2592, 0.7677, 0.9374], ["H", "2i", 0.1255, 0.7895, 0.5233], ["H", "2i", 0.2198, 0.2786, 0.8922], ["H", "2i", 0.2402, 0.1674, 0.1878], ["H", "2i", 0.2353, 0.6424, 0.4322], ["H", "2i", 0.2512, 0.4371, 0.511], ["H", "2i", 0.256, 0.349, 0.7188], ["H", "2i", 0.2551, 0.9477, 0.847], ["H", "2i", 0.2624, 0.8605, 0.0573], ["H", "2i", 0.2704, 0.6551, 0.1482], ["H", "2i", 0.3813, 0.8484, 0.5785], ["B", "2i", 0.2151, 0.0326, 0.406], ["O", "2i", 0.2274, 0.1852, 0.0939], ["O", "2i", 0.2558, 0.4561, 0.2803], ["N", "2i", 0.2463, 0.7462, 0.5425], ["F", "2i", 0.0532, 0.0993, 0.4098], ["F", "2i", 0.1359, 0.8485, 0.3217], ["F", "2i", 0.3508, 0.0992, 0.563], ["F", "2i", 0.3286, 0.0901, 0.3199]], "relaxed_in": "r²SCAN+rVV10", "starting_structure": "a measured one from the Crystallography Open Database"}, "ground_state": {"method": "r²SCAN+rVV10", "program": "dft", "energy_above_hull_meV_per_atom": 154, "magnetic_order": "none"}, "notes_on_the_results": {"notes": ["Holes, whose edge lies at the zone-boundary point k = (0, 0, 0.5): 2.30 mₑ along [101], 9.74 at 19° from [10−1] and 60 normal to the ac plane, with a harmonic mean of 5.42. Their density-of-states mass, with all bands and valleys, is 6.20 mₑ. At the edge's own wavevector, the next band lies 0.44 eV lower. Among the states within 0.1 eV of the edge, that vertical distance falls to about 0.26 eV.", "The remaining notes are on the crystal's structure and ground state.", "Its volume ends 7% smaller than in the measured structure from which it began. The calculation leaves out thermal and zero-point expansion."], "on_the_method": {"known_error": "We have no test on crystals of molecules or on bands as narrow as its electrons' and holes', whose masses depend strongly on the functional, and whose real carriers often hop as small polarons."}}, "run_times": {"this_property": ["r²SCAN+rVV10 single point with band energies, 5 runs (54 atoms, 36 k-points): from 10 s (bands at 1 k-point) to 43 s (bands at 320 k-points) on 16 vCPUs (AMD EPYC), summing to 2.4 min.", "BoltzTraP2, band interpolation and Boltzmann transport (54 atoms, 4 bands, 313 irreducible k-points): 2 s on 4 vCPUs (AMD EPYC).", "Together these used 39 vCPU-minutes."]}}